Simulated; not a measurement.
{"formula": "LaCuIn", "space_group": "P-62m", "property": "relaxed structure and formation energy", "method": {"name": "r²SCAN", "program": "dft", "known_error": "On alloys and other crystals with few anions or none in our tests, it missed measured formation enthalpies by 0.05 eV per atom and volumes by 1.5% on average."}, "notes": ["A learned potential took the relaxation's first steps, and DFT finished it. No distortion of lower symmetry was looked for, except any that an order of spins or orbitals brings, so the crystal may be unstable against one.", "The hull is built from a list of measured and predicted phases of these elements, in the same method. Most of those were relaxed by a learned potential and then loosely by DFT, which in a few left the potential's cell as it was.", "In our tests the cohesive energies of 22 transition metals missed by 0.4 eV per atom on average, and a compound carries its elements' errors in proportion.", "The states at the Fermi level are averaged over about 0.1 eV.", "A label such as Cu1 counts that element's sites, in the structure's order.", "The formation energy is relative to double hcp La, fcc Cu and tetragonal In.", "Our list of phases has no other structure of this formula, so none was compared."], "structure": {"cell": {"a": 7.579, "c": 4.256}, "sites": [["La", "3f", 0.4183, 0, 0], ["Cu", "1a", 0, 0, 0], ["Cu", "2d", "1/3", "2/3", 0.5], ["In", "3g", 0.7598, 0, 0.5]], "relaxed_in": "r²SCAN", "before_relaxation": {"source": "a calculated one from the Open Quantum Materials Database", "space_group": "P-62m", "cell": {"a": 7.567, "c": 4.288}, "sites": [["La", "3f", 0.4152, 0, 0], ["Cu", "1a", 0, 0, 0], ["Cu", "2d", "1/3", "2/3", 0.5], ["In", "3g", 0.7554, 0, 0.5]]}}, "values": {"formation_energy_eV_per_atom": -0.459, "energy_above_hull_meV_per_atom": 0, "cohesive_energy_eV_per_atom": 3.87, "band_gap_eV": 0.0, "states_at_fermi_level_per_eV_per_atom": 0.55, "unenhanced_sommerfeld_coefficient_mJ_per_K2_per_mol_of_atoms": 1.3, "density_g_per_cm3": 7.47, "volume_Å3_per_atom": 23.52, "magnetic_order": "none", "dimensions_of_bonding": 3, "is_polar": false, "nearest_neighbours_Å": {"Cu–In": 2.8, "La–Cu": 3.11}, "neighbours": {"La": "5 Cu (4 at 3.11 and 1 at 3.17 Å), 6 In (2 at 3.35 and 4 at 3.48 Å) and 4 La at 3.94 Å", "Cu1": "6 In at 2.80 Å and 3 La at 3.17 Å", "Cu2": "3 In at 2.94 Å and 6 La at 3.11 Å", "In": "4 Cu (2 at 2.80 and 2 at 2.94 Å), 2 In at 3.15 Å and 6 La (2 at 3.35 and 4 at 3.48 Å)"}, "lowest_mixture_of_other_formulas": [{"formula": "LaCu5", "space_group": "P6/mmm", "share_of_atoms": 0.333, "formation_energy_eV_per_atom": -0.137, "structure_is_from": "the Materials Project"}, {"formula": "La3In5", "space_group": "Cmcm", "share_of_atoms": 0.333, "formation_energy_eV_per_atom": -0.686, "structure_is_by_analogy": true}, {"formula": "La11Cu4In9", "space_group": "Cmmm", "share_of_atoms": 0.333, "formation_energy_eV_per_atom": -0.534, "structure_is_from": "Alexandria"}], "energy_above_that_mixture_meV_per_atom": -7}, "notes_on_the_results": {"notes": ["The relaxed crystal is itself among the listed phases, one built by analogy with a form of PrCuIn.", "No lower state came from starting with parallel or opposed spins."]}, "run_times": {"relaxation_and_ground_state": ["r²SCAN single point, 10 runs: from 14 s (9 atoms, 288 k-points, light settings) to 2.0 min (9 atoms, 200 k-points, spin-polarised, light settings) on 4 vCPUs (AMD EPYC), summing to 9.7 min.", "r²SCAN single point, 3 runs (18 atoms, spin-polarised, light settings): from 40 s (100 k-points) to 1.8 min (180 k-points) on 16 vCPUs (AMD EPYC), summing to 3.7 min.", "r²SCAN relaxation (9 atoms, 225 k-points, 4 steps): 93 s on 4 vCPUs (AMD EPYC).", "r²SCAN single point with band energies (9 atoms, 243 k-points, bands at 120 k-points): 12 s on 16 vCPUs (AMD EPYC).", "Together these used 1.8 vCPU-hours."]}}